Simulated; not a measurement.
{"material": "amorphous Y₀.₈Ga₀.₂O₁.₅ on monolayer MoS₂", "family": "amorphous insulators on monolayer channels", "design": {"channel": "MoS2", "host": "Y", "guest": "Ga", "share": 0.2, "nitrogen": 0}, "what": "one periodic stack of amorphous Y₀.₈Ga₀.₂O₁.₅ and monolayer MoS₂, with two interfaces", "formula": "Ga9Mo12Y37H8O73S24", "method": "A stack is periodic, with one perfect trigonal prismatic sheet of 12 formula units between the two faces of a film of the insulator. The film was melted and quenched alone by the learned potential PET-MAD, with every mass set to 25 u, and four hydrogens on each face, which extra anions balance (two H₂O in an oxide). Restraints kept it within 21 Å, the anions apart, and each hydrogen on an anion near its face. That potential, with D3's dispersion, laid the sheet on the film and set the stack's height. Then r²SCAN+rVV10 relaxed its atoms for up to about eight steps at Γ, and r²SCAN at one other k-point lined up the sheet and the film's middle by the potentials at their atoms. The insulator's edges are medians over 6 cells of the glass alone, which PET-MAD quenched and r²SCAN relaxed. They are from PBE0 with 1/ε∞ of exact exchange, in one snapshot of PET-MAD's zero-point and 300 K vibrations. The sheet is cut from the 2H crystal, as r²SCAN+rVV10 relaxes that. Its edges are the free sheet's in HSE06, each moved as spin–orbit coupling moves r²SCAN's. The code is our DFT code, but for the crystal, the spin–orbit shifts and the glass's ε∞, which are VASP's.", "check_against_measurements": {"summary": "This method failed its check, against 20 barriers for holes by photoemission on MoS₂ and WS₂ of one or more layers. A change of insulator was 1.31 eV off (root mean square), where 0.5 was allowed and predicting no change gives 1.28. The values were 1.0 eV off, and the worst, one each of TiO₂ and ZnO, 2.5 eV. Three changes of channel on silica were 0.95 eV off, against 0.57. Six conduction edges by internal photoemission were from 0.4 eV too low to 1.4 eV too high. These figures are from before hydrogen was tethered to the anions in the melt. The channel's gap, which the barrier for electrons subtracts, is unchecked, as are the density, the permittivity and the bonds.", "properties": {}}, "caveats": ["The barriers rest on the dipoles of the film's faces, which the potential and the assumed amount of hydrogen set, and the standard errors leave that out. The potential feels no long-range field, and nothing keeps a film unpolarised. So a stack's barriers are for the film's middle, between faces whose own can differ by 2 eV. An insulator that is grown on a sheet may meet it quite differently, and its screening of the sheet's gap isn't included.", "A stack has a gap if r²SCAN gives it over 0.3 eV at its one k-point. The others are averaged in, and the mean is unsound if they are the majority.", "By our own rule, a cell is partly crystallised if its cations' strongest Bragg peak is over half a perfect crystal's. Glassy ones have 0.15 to 0.4 of it, and some lie between.", "The hybrid's gaps of these glasses can miss those of real films by about 2 eV either way. Silica's is 9.9 eV against a measured 8.9 (Afanas'ev and Stesmans, 2000).", "The quick quench leaves defects in some films, such as molecules of water, or silicon with under four anions."], "this_stack": {"electron_barrier_ev": 2.855, "hole_barrier_ev": 0.592, "r2scan_gap_at_one_k_point_ev": 1.365}, "mean_of_all_stacks": {"electron_barrier_ev": 3.084, "hole_barrier_ev": 0.362, "percent_with_a_gap": 100.0}, "partly_crystallised": false, "strongest_bragg_peak_of_the_cations": 0.322, "closest_pair_across_without_hydrogen": {"atoms": "S–O", "angstrom": 3.13}, "hydrogens_on_no_anion": 0, "oxygens_with_two_or_more_hydrogens": 0, "quench_ps": 14.7, "structure_from_learned_potential": {"lattice_angstrom": [[11.0, 0.0, 0.0], [-5.5, 9.526, 0.0], [0.0, 0.0, 25.637]], "sites_fractional": [["Mo", 0.1711, 0.6637, 0.06], ["S", 0.8357, 0.3292, 0.9994], ["S", 0.8382, 0.3314, 0.121], ["Mo", 0.3385, 0.9972, 0.0609], ["S", 0.0037, 0.6635, 0.9995], ["S", 0.0024, 0.6617, 0.1196], ["Mo", 0.1707, 0.1641, 0.0598], ["S", 0.8379, 0.8305, 0.9992], ["S", 0.838, 0.831, 0.1211], ["Mo", 0.3407, 0.4973, 0.0593], ["S", 0.003, 0.1623, 0.9991], ["S", 0.0032, 0.1639, 0.1204], ["Mo", 0.5048, 0.8303, 0.0607], ["S", 0.1715, 0.497, 0.9992], ["S", 0.1731, 0.4958, 0.1188], ["Mo", 0.5057, 0.3304, 0.0603], ["S", 0.172, 0.9973, 0.9997], ["S", 0.1715, 0.9995, 0.1208], ["Mo", 0.672, 0.6638, 0.0602], ["S", 0.3392, 0.33, 0.9991], ["S", 0.3378, 0.3297, 0.1201], ["Mo", 0.837, 0.9961, 0.0602], ["S", 0.5068, 0.6655, 0.9993], ["S", 0.5056, 0.6639, 0.1208], ["Mo", 0.6711, 0.1637, 0.0609], ["S", 0.3374, 0.8301, 0.0004], ["S", 0.337, 0.8295, 0.1215], ["Mo", 0.8355, 0.4954, 0.0598], ["S", 0.5049, 0.1631, 0.0002], ["S", 0.505, 0.1643, 0.1215], ["Mo", 0.0038, 0.8308, 0.0601], ["S", 0.6707, 0.4969, 0.9994], ["S", 0.6711, 0.4973, 0.1209], ["Mo", 0.0024, 0.329, 0.0595], ["S", 0.6708, 0.9969, 0.0001], ["S", 0.6717, 0.9972, 0.1214], ["O", 0.2913, 0.131, 0.6911], ["Y", 0.1894, 0.0234, 0.2625], ["O", 0.4065, 0.0669, 0.7728], ["O", 0.7708, 0.938, 0.5803], ["Y", 0.1908, 0.7132, 0.2811], ["Y", 0.0126, 0.1918, 0.6039], ["Y", 0.5245, 0.675, 0.2877], ["Ga", 0.0044, 0.1756, 0.454], ["O", 0.1318, 0.5415, 0.3362], ["Y", 0.0527, 0.6349, 0.7293], ["O", 0.6354, 0.5589, 0.3221], ["Y", 0.6363, 0.6195, 0.7093], ["O", 0.0625, 0.2708, 0.3934], ["O", 0.3134, 0.4134, 0.3256], ["O", 0.5255, 0.6247, 0.5969], ["Y", 0.6762, 0.9989, 0.6457], ["O", 0.0494, 0.0178, 0.6184], ["O", 0.3331, 0.3609, 0.8083], ["Ga", 0.3862, 0.8697, 0.5823], ["O", 0.8168, 0.3254, 0.3632], ["O", 0.8702, 0.7185, 0.7486], ["O", 0.8208, 0.7122, 0.6329], ["O", 0.7588, 0.7779, 0.4002], ["Y", 0.9091, 0.8047, 0.4599], ["O", 0.8128, 0.2142, 0.7797], ["O", 0.161, 0.9726, 0.8345], ["O", 0.1102, 0.8326, 0.686], ["O", 0.5485, 0.0245, 0.5651], ["Y", 0.039, 0.7381, 0.6038], ["O", 0.738, 0.8049, 0.2647], ["O", 0.4171, 0.1566, 0.2664], ["O", 0.2675, 0.9136, 0.3208], ["O", 0.5995, 0.1351, 0.6808], ["O", 0.445, 0.6945, 0.8621], ["Y", 0.7363, 0.076, 0.5181], ["Y", 0.6347, 0.2456, 0.7577], ["O", 0.7785, 0.5247, 0.4322], ["O", 0.4074, 0.5501, 0.7036], ["O", 0.6134, 0.2926, 0.8437], ["Y", 0.5783, 0.5396, 0.4121], ["Y", 0.9338, 0.8169, 0.8246], ["Ga", 0.9467, 0.3172, 0.7284], ["O", 0.1293, 0.6197, 0.6431], ["Y", 0.2431, 0.1458, 0.7766], ["O", 0.2063, 0.4066, 0.5888], ["O", 0.9284, 0.1692, 0.6875], ["O", 0.5191, 0.3786, 0.4877], ["O", 0.7432, 0.6792, 0.5191], ["O", 0.1149, 0.1628, 0.2332], ["Y", 0.8519, 0.7448, 0.325], ["O", 0.6825, 0.2451, 0.495], ["O", 0.4232, 0.8039, 0.2735], ["O", 0.6061, 0.4248, 0.7478], ["O", 0.7863, 0.9119, 0.8406], ["O", 0.5688, 0.6462, 0.7864], ["O", 0.0097, 0.0216, 0.7645], ["O", 0.7354, 0.0268, 0.328], ["Y", 0.8165, 0.0237, 0.7699], ["O", 0.1288, 0.8247, 0.223], ["Ga", 0.7163, 0.7473, 0.5816], ["Y", 0.6231, 0.8881, 0.3991], ["O", 0.3784, 0.5362, 0.4761], ["O", 0.0439, 0.7772, 0.4051], ["O", 0.2784, 0.1842, 0.5592], ["O", 0.8127, 0.0916, 0.4323], ["Y", 0.3517, 0.9502, 0.6971], ["Y", 0.7555, 0.3412, 0.6308], ["O", 0.0022, 0.963, 0.3088], ["O", 0.9383, 0.6064, 0.3067], ["Y", 0.5608, 0.4554, 0.827], ["O", 0.6837, 0.219, 0.2482], ["Y", 0.8785, 0.3968, 0.2796], ["Y", 0.4808, 0.1722, 0.5364], ["Y", 0.4129, 0.436, 0.5466], ["O", 0.4425, 0.8378, 0.6469], ["Y", 0.3314, 0.5557, 0.7792], ["Ga", 0.1745, 0.0256, 0.5118], ["O", 0.9153, 0.5119, 0.568], ["O", 0.0542, 0.6849, 0.824], ["O", 0.2993, 0.7032, 0.5461], ["O", 0.8569, 0.417, 0.706], ["Y", 0.2803, 0.9075, 0.4068], ["Y", 0.8839, 0.0287, 0.2635], ["O", 0.1128, 0.4633, 0.749], ["O", 0.9573, 0.2522, 0.2916], ["O", 0.727, 0.8745, 0.7033], ["Y", 0.0827, 0.4772, 0.5348], ["Y", 0.9493, 0.8965, 0.6913], ["Y", 0.1733, 0.3655, 0.2616], ["Y", 0.5068, 0.0249, 0.2976], ["O", 0.5957, 0.3606, 0.5868], ["Y", 0.3201, 0.6008, 0.6404], ["Y", 0.2506, 0.5064, 0.3948], ["O", 0.0817, 0.5056, 0.2296], ["Y", 0.7389, 0.4775, 0.5165], ["Y", 0.2932, 0.8838, 0.8267], ["Y", 0.6279, 0.2552, 0.4134], ["O", 0.063, 0.839, 0.5273], ["O", 0.4144, 0.4831, 0.2329], ["O", 0.7217, 0.6461, 0.8691], ["O", 0.5824, 0.864, 0.4836], ["O", 0.4455, 0.9238, 0.8858], ["O", 0.3232, 0.7451, 0.4265], ["O", 0.9883, 0.238, 0.5187], ["Ga", 0.8802, 0.1924, 0.3621], ["Y", 0.4668, 0.3549, 0.3011], ["Ga", 0.631, 0.7433, 0.8502], ["O", 0.2857, 0.9564, 0.6021], ["O", 0.817, 0.2028, 0.5977], ["O", 0.3285, 0.0463, 0.4754], ["Ga", 0.2378, 0.0916, 0.6248], ["O", 0.0471, 0.0391, 0.4689], ["Y", 0.9755, 0.5544, 0.3943], ["O", 0.2856, 0.7667, 0.7543], ["O", 0.0782, 0.4997, 0.4542], ["O", 0.4978, 0.3216, 0.38], ["O", 0.4851, 0.6659, 0.3735], ["Ga", 0.4031, 0.7168, 0.4849], ["O", 0.5184, 0.0364, 0.3837], ["H", 0.6188, 0.2247, 0.2244], ["H", 0.0811, 0.5158, 0.1923], ["H", 0.0672, 0.7821, 0.1938], ["H", 0.4424, 0.4912, 0.1969], ["H", 0.4424, 0.7732, 0.8805], ["H", 0.47, 0.9688, 0.9191], ["H", 0.017, 0.5997, 0.844], ["H", 0.6205, 0.2349, 0.8701]]}, "structure_after_r2scan": {"lattice_angstrom": [[11.0, 0.0, 0.0], [-5.5, 9.526, 0.0], [0.0, 0.0, 25.637]], "sites_fractional": [["Mo", 0.2155, 0.6541, 0.0464], ["S", 0.8812, 0.3205, 0.985], ["S", 0.8822, 0.321, 0.107], ["Mo", 0.3819, 0.9877, 0.0464], ["S", 0.049, 0.6544, 0.9851], ["S", 0.0478, 0.6541, 0.1065], ["Mo", 0.2153, 0.1547, 0.0453], ["S", 0.8823, 0.8209, 0.9845], ["S", 0.8826, 0.8218, 0.1067], ["Mo", 0.3824, 0.488, 0.0459], ["S", 0.0484, 0.1544, 0.9843], ["S", 0.0486, 0.1541, 0.1063], ["Mo", 0.5481, 0.8207, 0.0465], ["S", 0.2157, 0.4883, 0.985], ["S", 0.2152, 0.4866, 0.107], ["Mo", 0.5492, 0.3216, 0.046], ["S", 0.2163, 0.9878, 0.9847], ["S", 0.2153, 0.9894, 0.1067], ["Mo", 0.7159, 0.6544, 0.0458], ["S", 0.383, 0.322, 0.9846], ["S", 0.3817, 0.3207, 0.1067], ["Mo", 0.8822, 0.9878, 0.0455], ["S", 0.5494, 0.655, 0.9852], ["S", 0.5492, 0.654, 0.107], ["Mo", 0.7151, 0.1543, 0.0463], ["S", 0.3812, 0.8204, 0.9858], ["S", 0.3815, 0.8209, 0.1076], ["Mo", 0.8813, 0.4873, 0.0459], ["S", 0.5485, 0.1545, 0.9855], ["S", 0.5487, 0.1548, 0.1072], ["Mo", 0.0491, 0.8219, 0.0458], ["S", 0.7153, 0.4879, 0.9847], ["S", 0.7155, 0.4879, 0.1071], ["Mo", 0.0485, 0.3207, 0.0457], ["S", 0.7141, 0.9873, 0.9852], ["S", 0.7161, 0.9879, 0.1071], ["O", 0.2778, 0.1328, 0.6956], ["Y", 0.1771, 0.0237, 0.265], ["O", 0.3902, 0.0634, 0.776], ["O", 0.7553, 0.9395, 0.5857], ["Y", 0.1793, 0.7155, 0.2835], ["Y", 0.9995, 0.1933, 0.6084], ["Y", 0.5114, 0.6751, 0.2919], ["Ga", 0.9907, 0.1795, 0.4588], ["O", 0.1179, 0.54, 0.3373], ["Y", 0.0408, 0.6351, 0.7339], ["O", 0.6235, 0.5619, 0.3259], ["Y", 0.6261, 0.6235, 0.7157], ["O", 0.0517, 0.2737, 0.3976], ["O", 0.3033, 0.4171, 0.3284], ["O", 0.5096, 0.6264, 0.6005], ["Y", 0.6643, 0.0014, 0.6518], ["O", 0.0351, 0.0182, 0.6235], ["O", 0.3187, 0.3612, 0.8135], ["Ga", 0.3732, 0.8728, 0.5866], ["O", 0.8082, 0.3327, 0.3677], ["O", 0.8524, 0.7208, 0.7547], ["O", 0.8041, 0.7147, 0.6393], ["O", 0.7448, 0.7806, 0.4048], ["Y", 0.8948, 0.8058, 0.465], ["O", 0.7977, 0.2149, 0.7841], ["O", 0.1537, 0.9723, 0.8397], ["O", 0.0939, 0.8334, 0.6925], ["O", 0.5334, 0.0301, 0.5694], ["Y", 0.0234, 0.7408, 0.6093], ["O", 0.7257, 0.8085, 0.2697], ["O", 0.4041, 0.1596, 0.2679], ["O", 0.256, 0.9161, 0.3225], ["O", 0.5857, 0.1374, 0.6856], ["O", 0.4357, 0.7057, 0.8704], ["Y", 0.7216, 0.0786, 0.5234], ["Y", 0.6183, 0.2443, 0.7625], ["O", 0.7689, 0.5313, 0.4366], ["O", 0.3956, 0.5535, 0.7088], ["O", 0.5743, 0.2755, 0.8492], ["Y", 0.5648, 0.5415, 0.417], ["Y", 0.9246, 0.8198, 0.8295], ["Ga", 0.9317, 0.3175, 0.7327], ["O", 0.1204, 0.6271, 0.6488], ["Y", 0.2319, 0.1463, 0.7815], ["O", 0.1929, 0.4094, 0.5927], ["O", 0.9154, 0.1685, 0.6926], ["O", 0.5066, 0.3816, 0.4907], ["O", 0.7294, 0.6811, 0.5242], ["O", 0.0995, 0.1627, 0.2359], ["Y", 0.8402, 0.7464, 0.3309], ["O", 0.6697, 0.2484, 0.499], ["O", 0.4122, 0.8065, 0.2773], ["O", 0.5946, 0.4262, 0.7536], ["O", 0.7747, 0.9109, 0.8476], ["O", 0.5521, 0.6444, 0.7934], ["O", 0.9973, 0.0211, 0.7716], ["O", 0.7234, 0.0322, 0.3326], ["Y", 0.804, 0.0252, 0.7771], ["O", 0.1241, 0.8296, 0.2214], ["Ga", 0.7012, 0.7489, 0.5868], ["Y", 0.6102, 0.8905, 0.403], ["O", 0.3665, 0.5411, 0.4793], ["O", 0.03, 0.7821, 0.4079], ["O", 0.2641, 0.1851, 0.5633], ["O", 0.7994, 0.0972, 0.4365], ["Y", 0.335, 0.9482, 0.7007], ["Y", 0.7381, 0.3405, 0.6356], ["O", 0.9935, 0.9633, 0.3129], ["O", 0.932, 0.6141, 0.3094], ["Y", 0.5446, 0.4526, 0.8322], ["O", 0.6701, 0.2334, 0.2545], ["Y", 0.8713, 0.4034, 0.2846], ["Y", 0.4666, 0.1758, 0.5393], ["Y", 0.3999, 0.4397, 0.5503], ["O", 0.4312, 0.8405, 0.6508], ["Y", 0.3165, 0.5552, 0.7836], ["Ga", 0.159, 0.0266, 0.5164], ["O", 0.9021, 0.5145, 0.5735], ["O", 0.0429, 0.6866, 0.829], ["O", 0.2853, 0.7065, 0.5499], ["O", 0.8444, 0.4187, 0.71], ["Y", 0.2672, 0.9125, 0.4099], ["Y", 0.8734, 0.0304, 0.2706], ["O", 0.0979, 0.463, 0.7545], ["O", 0.946, 0.2549, 0.2957], ["O", 0.7138, 0.8781, 0.7108], ["Y", 0.0693, 0.4802, 0.5395], ["Y", 0.9356, 0.9001, 0.697], ["Y", 0.1609, 0.3676, 0.2654], ["Y", 0.4948, 0.0271, 0.3012], ["O", 0.581, 0.3632, 0.5903], ["Y", 0.3088, 0.6032, 0.6448], ["Y", 0.2383, 0.5097, 0.3982], ["O", 0.0734, 0.5069, 0.2294], ["Y", 0.7267, 0.48, 0.5214], ["Y", 0.2871, 0.8857, 0.8307], ["Y", 0.6177, 0.2581, 0.4174], ["O", 0.0476, 0.84, 0.5322], ["O", 0.4003, 0.4859, 0.2342], ["O", 0.706, 0.6426, 0.8761], ["O", 0.5666, 0.8686, 0.4869], ["O", 0.4763, 0.9685, 0.8771], ["O", 0.3064, 0.7471, 0.4292], ["O", 0.9731, 0.2409, 0.5235], ["Ga", 0.8686, 0.1972, 0.3672], ["Y", 0.4559, 0.3576, 0.3052], ["Ga", 0.6184, 0.7419, 0.856], ["O", 0.268, 0.9541, 0.6079], ["O", 0.8034, 0.2041, 0.603], ["O", 0.312, 0.0464, 0.4791], ["Ga", 0.224, 0.093, 0.6292], ["O", 0.0307, 0.0407, 0.4739], ["Y", 0.9661, 0.5601, 0.399], ["O", 0.2744, 0.7668, 0.7593], ["O", 0.0656, 0.5017, 0.4582], ["O", 0.4876, 0.3241, 0.3833], ["O", 0.4719, 0.6681, 0.3771], ["Ga", 0.387, 0.7205, 0.4884], ["O", 0.5045, 0.0399, 0.3867], ["H", 0.5922, 0.2346, 0.2372], ["H", 0.0711, 0.5187, 0.1922], ["H", 0.0572, 0.7852, 0.1938], ["H", 0.429, 0.4941, 0.1983], ["H", 0.4445, 0.7958, 0.8812], ["H", 0.5585, 0.0136, 0.8987], ["H", 0.004, 0.5986, 0.8474], ["H", 0.533, 0.1845, 0.8658]]}, "definitions": "The barrier for holes is the channel's valence edge less the insulator's, and that for electrons is the insulator's conduction edge less the channel's. By our own rule, the glass's valence edge passes over one filled level for every 20 anions, which in oxides usually puts it 0.2 to 0.7 eV under the highest, and with nitrogen can put it further. Its conduction edge passes over up to as many empty levels that are spread over fewer than ten atoms.", "run_times": ["r²SCAN and HSE06 on the channel in our DFT code, 2 runs (3 to 12 atoms): 8 to 30 s each on 16 vCPUs (AMD EPYC, Intel Xeon).", "melt, quench and vibrations of the glass with PET-MAD, 6 runs (100 atoms): 1,269 to 1,953 s each on 4 vCPUs (AMD EPYC).", "r²SCAN relaxation of the glass in our DFT code, 6 runs (100 atoms): 99 to 642 s each on 16 vCPUs (AMD EPYC, Intel Xeon).", "levels of the glass in our DFT code, once with HSE06 and twice with dielectric-dependent PBE0, 6 runs (100 atoms): 203 to 307 s each on 16 vCPUs (AMD EPYC).", "melt and quench of the film with PET-MAD, 16 runs (127 atoms): 789 to 1,970 s each on 4 vCPUs (AMD EPYC, Intel Xeon).", "relaxation of the sheet on the film with PET-MAD and D3, 16 runs (163 atoms): 282 to 699 s each on 4 vCPUs (AMD EPYC, Intel Xeon).", "r²SCAN+rVV10 relaxation of the stack in our DFT code, 16 runs (163 atoms): 71 to 140 s each on 16 vCPUs (AMD EPYC)."]}